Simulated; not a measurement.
{"formula": "Ag2ZnGeS4", "space_group": "I-4", "property": "point defect", "of": {"defect": "Ge vacancy"}, "method": {"name": "HSE06 supercell at one k-point, with the atoms held where r²SCAN left them after a search in PBEsol, and corrected for its size", "program": "VASP 6.6.1, with our DFT code for the band gap and the permittivities, and pydefect 0.10.1 for the correction", "known_error": "This sort of defect wasn't checked systematically, but donors' levels deeper than 0.1 eV were 0.3 eV from measured ones on average, and anion vacancies' 0.5 eV."}, "notes": ["Charges from +2 to −4 were calculated, in a supercell of 48 atoms whose images lie 10.5 Å apart. There, at one mean-value k-point, away from Γ, VASP relaxed 44 defect structures with PBEsol, and then, with r²SCAN, the best at each charge that the defect held. A relaxation stops, often at its first step in the second functional, once it is predicted to gain under 4 meV more in the first or 8 meV in the second, and that gain is counted. One that runs out of steps may have up to 50 meV left. The size correction (after Kumagai and Oba) uses a static permittivity of 9.1 to 9.2 by axis.", "Only the nearest neighbours are listed, so longer bonds may be left out.", "The remaining notes are on the crystal's structure and ground state.", "r²SCAN puts Cu's and Ag's filled d levels too high, so such a compound's gap is typically 0.6 to 1.1 eV too narrow, and can close."], "caution": "Some of these results are doubtful; see the notes after them.", "structure": {"cell": {"a": 5.743, "c": 10.414}, "sites": [["Ag", "2a", 0, 0, 0], ["Ag", "2c", 0, 0.5, 0.25], ["Zn", "2b", 0, 0, 0.5], ["Ge", "2d", 0, 0.5, 0.75], ["S", "8g", 0.2101, 0.2598, 0.6275]], "relaxed_in": "r²SCAN", "starting_structure": "a calculated one from the Materials Project"}, "values": {"host_band_gap_eV": 2.16, "stable_charges": [2, 0, -2], "further_charges_may_be_stable": true, "transition_levels": [{"charges": "+2/0", "above_valence_band_eV": 0.91, "below_conduction_band_eV": 1.24}, {"charges": "0/-2", "above_valence_band_eV": null, "below_conduction_band_eV": null}]}, "ground_state": {"method": "r²SCAN", "program": "our DFT code", "energy_above_hull_meV_per_atom": 0, "magnetic_order": "none"}, "notes_on_the_results": {"notes": ["VASP then ran HSE06 on seven of the defect's structures and on the perfect cell, with the atoms held. Those are the states that were stable in r²SCAN or might become so, and the hybrid hasn't tested any other charge. The valence-band top is the perfect cell's highest level, moved by r²SCAN's step from its k-point to the true top, and the gap of 2.2 eV is HSE06's by our DFT code.", "A hybrid can put a charge's structures and spins in another order than r²SCAN does, and tends to favour bonds between anions. So any other one that r²SCAN had relaxed was to be repeated too, if by r²SCAN's differences of energy it would come within 0.2 eV of being stable in HSE06, or within 0.8 eV where it has more such bonds than r²SCAN's choice. None came so near.", "As the Fermi level rises through the gap, the defect's charge goes from +2 to 0, then −2. (+2/0) lies 0.91 eV above the valence-band top and 1.24 eV below the conduction-band bottom. It takes more than one electron at once, but there the charge +1 lies 0.08 eV higher, so near that a negative U isn't shown.", "At a charge of −2, one Ag atom nearby moves 2.1 Å towards the site, and then has 5 S at 2.58 to 3.04 Å, 1 Ag at 2.93 Å and 1 Zn at 3.09 Å, and two S have formed a bond of 2.10 Å. At a charge of 0, one S atom nearby moves 1.8 Å towards the site, and then has 2 S at 2.07 to 2.11 Å. At a charge of +2, one S atom nearby moves 1.8 Å, into the empty site, and then has 2 S at 1.99 to 2.10 Å, while one other S atom moves 1.7 Å towards the site, and 4 atoms have between them formed 3 S–S bonds of 1.99 to 2.11 Å.", "At a charge of −4 at least one starting structure didn't settle, or rearranged the whole cell, and is left out. At a charge of −2 or above, the vacancy's holes can bond the anions around it in many ways. So further starting structures brought those anions together, or moved one towards the empty site. The most promising new structures, if any, were also relaxed in r²SCAN, and count where it finds them clearly lower. A still lower one isn't ruled out.", "The study in r²SCAN has these doubts, which the hybrid hasn't tested. With the Fermi level at the conduction-band bottom, Zn on Ge's site and a distant vacancy of Zn together may cost less, so there this vacancy may turn into such a pair.", "Separate calculations, on this crystal or similar ones, suggest that, at a charge of −1, −2, −3 or −4, the vacancy may have a lower structure than this search found, in which an atom of another element has left its own site for the empty one. So the values that this is estimated to change most aren't given, and others may be off by some tenths of an eV. The other values and notes are for the structures that were found, which may persist behind a barrier that wasn't calculated."]}, "run_times": {"this_property": ["Our DFT code, r²SCAN single point (8 atoms, 4×4×4 k-mesh): 9 s on 4 vCPUs (Intel Xeon Platinum 8375C).", "Our DFT code, HSE06 single point with band energies (8 atoms, 5×5×5 k-mesh, bands at 2 k-points): 73 s on 16 vCPUs (AMD EPYC).", "Our DFT code, r²SCAN single point with band energies (8 atoms, 5×5×5 k-mesh, bands at 4 k-points): 8 s on 4 vCPUs (AMD EPYC).", "Our DFT code, r²SCAN DFPT Γ-point phonons, permittivity and Born charges with their ground state (8 atoms, 128 k-points, further k-points of its own for the field's response): 2.9 min on 4 vCPUs (Intel Xeon Platinum 8375C).", "pydefect, finite-size charge corrections, 54 runs: 1 to 4 s each on 4 vCPUs, summing to 2.0 min.", "Its runs, timed or not, include those on the perfect crystal, and the semilocal search for the defect's structures."]}}